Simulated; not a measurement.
{"formula": "Li3NbO4", "space_group": "P2/c", "property": "surface energy and band edges", "of": {"face": "(1 0 -1)", "termination": "Li3NbO4, with Li3NbO4 at 2.08 Å beneath it as cut"}, "method": {"name": "r²SCAN on a slab, with HSE06 for the band edges that are marked so", "program": "dft", "known_error": "In our tests on ten faces, ionisation energies were on average 0.4 eV off in HSE06 and 0.8 in r²SCAN, and up to 1.1 and 1.7 too low (MgO), and seven faces' affinities 0.3 and 0.4 eV off on average, and up to 0.9 and 1.2; the surface energy is untested."}, "notes": ["The band edges are the crystal's own, and leave out the face's states in the gap.", "The cut breaks 16.8 Li–O (2.06 to 2.19 Å) and 5.6 Nb–O (1.99 Å) bonds per nm², for the two new faces together.", "The slab is bare and stoichiometric. A learned potential (PET-OMat) chose its cut and starting positions, from which r²SCAN relaxed it, with its middle held. A reconstruction may have been missed.", "The remaining notes are on the crystal's structure and ground state.", "In a wide-gap oxide of Ti, V, Nb, Ta, Mo or W, the gap in r²SCAN is typically 0 to 15% below the measured edge of absorption, by our tests."], "values": {"surface_energy_J_per_m2": 0.86, "ionisation_energy_eV": 6.9, "electron_affinity_eV": 2.5, "ionisation_energy_hse06_eV": 7.65, "electron_affinity_hse06_eV": 2.17, "gap_at_face_eV": 4.02, "filled_surface_states_above_valence_top_eV": 0.38, "tensile_surface_stress_averaged_over_directions_N_per_m": 1.9, "outer_atoms_move_out_from_slab_middle_A": {"O": {"least": 0.0, "greatest": 0.45}, "Li": {"least": 0.09, "greatest": 0.27}, "Nb": -0.06}}, "structure": {"cell": {"a": 5.11, "b": 6.009, "c": 5.109, "beta": 108.78}, "sites": [["Li", "2e", 0, 0.0884, 0.25], ["Li", "2e", 0, 0.6283, 0.25], ["Li", "2f", 0.5, 0.8713, 0.25], ["Nb", "2f", 0.5, 0.3416, 0.25], ["O", "4g", 0.257, 0.136, 0.0172], ["O", "4g", 0.2749, 0.3901, 0.4976]], "relaxed_in": "r²SCAN", "starting_structure": "a calculated one from the Open Quantum Materials Database", "slab": {"atoms": 80, "thickness_A": 20.8, "surface_cell": {"a": 5.95, "b": 6.01, "gamma": 90.0}}}, "ground_state": {"method": "r²SCAN", "program": "dft", "energy_above_hull_meV_per_atom": 6, "magnetic_order": "none"}, "notes_on_the_results": {"notes": ["The remaining notes are on the crystal's structure and ground state.", "The crystal lies 6 meV per atom above another structure of this formula, a measured one (COD 2009724) in space group I-43m."]}, "run_times": {"this_property": ["The learned potential PET-OMat, first guess at the structure, which DFT may not use (16 atoms): 8 s on 4 vCPUs (Intel Xeon).", "The learned potential PET-OMat, screening and relaxations of candidate slabs, 3 runs (at most 128 atoms): from 60 s (1 face) to 7.7 min (15 faces) on 16 vCPUs, summing to 10 min.", "r²SCAN relaxation in a fixed cell, 6 runs (cell with vacuum): from 8 s (32 atoms, 16 k-points, 6 steps) to 24 s (80 atoms, 12 k-points, 6 steps) on 16 vCPUs (AMD EPYC), summing to 99 s.", "r²SCAN single point, 6 runs: from 12 s (32 atoms, 16 k-points, cell with vacuum) to 56 s (48 atoms, 6 k-points, cell with vacuum) on 4 vCPUs, summing to 2.6 min.", "r²SCAN single point, 6 runs (cell with vacuum): from 8 s (48 atoms, 16 k-points) to 18 s (80 atoms, 16 k-points) on 16 vCPUs (AMD EPYC), summing to 83 s.", "r²SCAN single point with band energies, 3 runs (cell with vacuum): from 19 s (48 atoms, 16 k-points, bands at 38 k-points) to 63 s (80 atoms, 12 k-points, bands at 29 k-points) on 16 vCPUs, summing to 1.9 min.", "r²SCAN single point with band energies, 2 runs (16 atoms, bands at 1 k-point): 10 s (45 k-points) and 12 s (48 k-points) on 4 vCPUs (Intel Xeon).", "HSE06 single point with band energies (16 atoms, 45 k-points, bands at 6 k-points): 17 s on 16 vCPUs (Intel Xeon).", "HSE06 single point, 3 runs (cell with vacuum): from 26 s (32 atoms, 9 k-points) to 30 s (48 atoms, 6 k-points) on 16 vCPUs, summing to 83 s.", "Together these used 4.7 vCPU-hours.", "These runs were for 3 cuts of its faces together."]}}